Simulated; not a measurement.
{"formula": "LiLuPdSi", "space_group": "F-43m", "property": "band gap", "method": {"name": "HSE06, without phonons or spin–orbit coupling, but for the values that name the coupling", "program": "dft", "known_error": "In our tests on nine compounds of Pd, Pt or Ir without moments, none an oxide, fluoride or chloride, HSE06 missed the measured gap by 0.3 eV on average, either way."}, "notes": ["HSE06's band edges were sought on its k-mesh, at points where the ground state's bands lie at or near their edges, and where its own levels pointed to a narrower gap. So a place that symmetry doesn't fix is usually taken from those bands, and is only rough.", "Coordinates of k are in the reciprocal axes of the conventional cell."], "structure": {"cell": {"a": 6.331}, "sites": [["Li", "4a", 0, 0, 0], ["Lu", "4c", 0.25, 0.25, 0.25], ["Pd", "4b", 0.5, 0.5, 0.5], ["Si", "4d", 0.75, 0.75, 0.75]], "relaxed_in": "r²SCAN", "starting_structure": "a calculated one from the Open Quantum Materials Database"}, "values": {"band_gap_eV": 0.69, "gap_type": "indirect", "valence_top_at": "near k = (0.22, 0.22, 0)", "conduction_bottom_at": "near k = (0.39, 0, 0)", "least_direct_gap_eV": 1.2, "least_direct_gap_at": "near k = (0.22, 0.22, 0)", "band_gap_with_spin_orbit_eV": 0.67}, "ground_state": {"method": "r²SCAN", "program": "dft", "energy_above_hull_meV_per_atom": 54, "band_gap_eV": 0.59, "magnetic_order": "none"}, "notes_on_the_results": {"notes": ["At their nearest, the two edges' k-points lie 0.28 Å⁻¹ apart.", "The gap with spin–orbit coupling is HSE06's, less the 0.02 eV that the coupling takes from the gap in r²SCAN on this structure."]}, "run_times": {"this_property": ["HSE06 single point with band energies (4 atoms, 6×6×6 k-mesh, bands at 3 k-points): 23 s on 16 vCPUs (Intel Xeon).", "r²SCAN+SOC single point with band energies (4 atoms, 6×6×6 k-mesh, with a search for the band edges over many further k-points): 16 s on 4 vCPUs (Intel Xeon).", "Together these used 7.2 vCPU-minutes.", "Of these, the runs added for a study of the band edges with spin–orbit coupling (methods run: r²SCAN+SOC) used 64 vCPU-seconds.", "A calculation may also rest on runs that weren't added for it."]}}